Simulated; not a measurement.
{"film": "NiSi", "face": "NiSi(111)", "precursor": "NiCp2", "co_reactants": ["SiH2Cl2"], "abbreviations": {"CpH": "cyclopentadiene, C5H6", "Cp": "cyclopentadienyl, C5H5"}, "about": "A calculated cycle of thermal atomic layer deposition (ALD), in growth on one face of the film itself, so it says nothing of nucleation on another material. Its values are calculated, and use a measurement only where they say so. The precursor and the process may never have been tried, and volatility wasn't calculated. * marks an adsorbed species, (g) a gas and (s) a solid. Formulas show which atoms are joined, and no multiple bonds.", "caveat": "In rev-vdW-DF2's tests of this slab with Cl, CO and an adatom, a finer k-mesh than the energies' moved an energy of adsorption by up to 0.01 eV (0.8%), a wider cell (where the site was the same) by 0.009 eV (0.7%), and more held layers by 0.03 eV (2.3%), where the percentages are of those energies' mean size.", "series": ["Thermal ALD on NiSi(111) with SiH2Cl2, in which the metal's precursor changes", "Thermal ALD on NiSi(111) from NiCp2, in which the co-reactant changes", "Thermal ALD from NiCp2 and SiH2Cl2, in which the film or its face changes"], "conditions": "NiCp2 at 10 Pa for 2 s, then SiH2Cl2 at 100 Pa for 10 s, each followed by 5 s in vacuum.", "method": {"slab": "The slab was cut from the crystal at rev-vdW-DF2's lattice (a = 5.156, b = 3.364, c = 5.600 Å), and is 8.2 Å thick, with its lowest 57% of atoms held and Ni and Si outermost. In rev-vdW-DF2 it had the lowest surface energy, by only 1 to 3%, of 39 endings of 9 low-index faces that aren't polar, each in its smallest cell, at chemical potentials midway between those of the film's equilibria with its two neighbouring solids.", "dft": "Plane-wave PAW DFT in our DFT code. Each adsorbed fragment and each step was calculated alone on a slab about 11 to 14 Å wide. Learned potentials proposed poses and paths, and rev-vdW-DF2 gave the structures and the adsorbates' harmonic vibrations. r²SCAN+rVV10, optB88-vdW and RPBE are single points on those. optB88-vdW is close kin to rev-vdW-DF2, so their agreement shows little. RPBE has no dispersion, and can leave a molecule unbound on those structures, which acts as a false barrier to its landing, so its kinetics means little for bulky precursors.", "network": "The steps were listed by rule: the loss of each ligand, the scissions of small fragments, chosen transfers of H and of ligands, and the ways to volatile products. A step outside that list may be faster. A metal complex or silane that any of our cycles doses is taken only in the pose in which it lands, even where a step makes it on the face. Some have a form that is lower by 0.2 to about 2 eV, so such a step can be far too slow. A larger ligand breaks down only by the one or two routes that a rough search with the learned potential PET-MAD found easiest, and takes H in one order. That choice matters: for one Ru precursor, adding other cycles' carbon fragments cut the growth 7 to 600 times, and the precursor's own deposition thousands of times.", "rates": "Harmonic transition-state theory, on the adsorbates' own modes less a saddle's lowest, with those under 50 cm⁻¹ raised to that, and ideal gases with their full entropy. There's no tunnelling, and equivalent paths count once. Diffusion and a molecule's landing in its adsorbed state are assumed to have no barrier. An atom joins or leaves a solid, with no barrier, as a bare adatom. On a flat face a lone one usually lies well above the solid, so the last ligand may leave more easily at a real step or island. A metal atom can also do so with one of the face's O, as at a kink, and in a further run with one halogen. Either can give etching, which may or may not be real. Where DFT's layers of a compound film's own elements, or of Al or Zn, gather into islands, atoms also pass straight between those and the solids, which can speed etching as well as growth, though a step's values are a lone adatom's. Other atoms first have to leave theirs.", "simulation": "Our own mean-field rate equations, with 15 sites a nm² and nothing fitted to measurements, ran from the clean face for up to 100 cycles. Residues can go on building up for thousands, so even a growth that isn't marked as still changing may later fall, or stop. By-products never return, one with a metal, Si or B but no C or H leaves no faster than its vapour pressure in that functional allows (where it isn't also a reactant, and the calculated solids and 100 Pa of O2 can make it up; RPBE's is often many powers of ten above the others', and can give false etching), and the face keeps its structure. In a cycle, residues stay on top and block the face, and a solid that their chemical potentials favour is only noted. The precursor was also run by itself, on the steps that all its cycles on this face share, and once more with its metal's carbides, nitrides, oxides and phosphides free to grow and one atomic layer of the film within reach. Any carbon of its own can also become graphite, with no barrier, in a third such run, and in no other. In those three its own O, and its N except on a nitride, are crowded as its other fragments are. No other solid has a surface of its own, so the model can miss the growth of an oxide that ends a real window. The cycles ended sooner only where they repeated exactly, or were very slow to integrate. Any others are marked as still changing if their deposit varied by over 5% plus 0.005 atoms a nm² in the last 30, unless they swing. A swing's mean can depend on the time steps. The metal and each calculated compound of the film's two elements can grow, with no barrier to nucleation or to mixing, though a bare metal atom reaches a compound only through its pure solid, and one atomic layer of the earlier film can react in each cycle, or in the whole of a reactant's run by itself. Many windows rest on that depth. Si or B that nothing takes up stays adsorbed, so its dose limits itself by assumption. Bare foreign adatoms that are under 1e-20 a site name no solid, unless the face also holds islands of them, or bare carbon chains.", "crowding": "A fragment's binding weakens as in DFT's layers of it, or of one with the same two or more atoms other than H, and steeply beyond the densest, which a small cell can make too sharp for a large ligand. Any other, and NH3, is raised by the layer's spreading pressure times its van der Waals footprint, and if it's volatile by at most its binding. Any attraction in DFT's layers is left out, unless single atoms gather into islands. A gas with a calculated vapour pressure counts as volatile above 1e-4 Pa, a sharp switch that can itself start or stop the growth. Only this cycle's own layers lend their curves, so another cycle on this face may crowd the same fragment differently. A molecule that may lie on top of the layer takes almost no room, so one that evaporates slowly can pile up past a layer. A metal complex's saddle is raised as its reactants are, and any other by the mean of its two sides. There are no hydrogen bonds between unlike species, so NH3 and H2O are hindered too much. In 5678 of our rev-vdW-DF2 calculations of a fragment or a saddle in a layer of another, made after this rule was chosen, the mean rise was 0.52 eV, and 0.80 eV by this rule, whose mean error was 0.50 eV (77% of the rises' mean size). 40% of those layers were of O, CO, Cl or F, and 75% on pure metals. A full layer can jam, since a step's products need their whole size in it, which can give a false lack of growth. Growth can be very sensitive to those sizes: making one residue 7% smaller cut one cycle's a hundredfold, and giving fragments that differ only in H their own sizes, in place of one, moved some onsets by over 200 K, in several functionals alike. The model also assumes that H crowds only H, that bare metal atoms crowd only each other, that a co-reactant's own O, N, halogen, Si, B, Al or Zn species crowd only each other (but for O beside a halide or oxide precursor), and that all the rest crowd each other. In DFT's layers those groups do crowd each other. The assumption stands in for a real layer's defects and for reactions on top of it, so the groups' amounts can add up to more than a real face holds. One further run has a single group. Where a layer was calculated in two cells, and its lone fragment binds more strongly in the wider one than in the narrower, that gain is left out, as is any smaller repulsion."}, "checks_against_measurements": ["This model missed our pass mark against published processes (70% of each outcome right, and temperatures within 50 K, better than guessing their median and 75% in order). So did an earlier version, whose cases guided its changes. It ran at its own doses, on flat faces, and is fitted to no case, but wasn't built blind to any. Growth counted, self-limited or not, at any temperature that the paper tried, unless one foreign solid stayed favoured. The figures are rev-vdW-DF2's. Its new cases are too few for a pass. Of 6 processes that grew the metal, it grew it in 3, but all of those are just old cases with one more dose. In 6 that grew an oxide or a nitride, it grew no metal, but nothing else either. For 7 precursors, its temperatures of decomposition were a mean 219 K from the published ones (42% of the absolute temperature; +162 K with its sign), or 120 K (23%; +40 K) if their carbon can become graphite, against 85 K for guessing their median. Many of the published ones are only upper bounds, and one is disputed. On the old cases, which are no test of the changes, it grew the metal in 19 of the 24 that did (RPBE in 4, and rev-vdW-DF2 in 2 if every adsorbate crowds every other), and wrongly in 3 of the 11 that didn't. It was off by 78 K (16%; +58 K) in 18 lowest reported temperatures of growth, against 47 K for guessing, and by 267 K (50%; +255 K) in 8 of decomposition, or 126 K (24%; +37 K) with graphite, against 86 K. Temperatures outside 50 to 650 °C count as those ends, and without graphite 9 of the 15 precursors didn't decompose below 650 °C. Most of the processes that grew the metal burn the ligands of Ru, Rh or Ir, and none confirms the model's growth from a chloride, or of a silicide or an aluminide.", "Against the tabulated enthalpies of 26 whole reactions of 12 precursors (halides, carbonyls and RuO₄), for each molecule of precursor, the mean absolute error was 1.57 eV (47% of the mean size) in rev-vdW-DF2, 1.59 (47%) in r²SCAN+rVV10, 1.94 (57%) in optB88-vdW and 1.76 (52%) in RPBE. Every one was too far uphill in every method, so the methods' spread doesn't show this error. VASP repeated three of them in all but RPBE, and was a further 0.05 to 0.36 eV uphill (2% to 13% of the error). In rev-vdW-DF2, 93 differences between them of over 0.3 eV (5.1 on average) were 15% off, and 95% had the right sign. So rev-vdW-DF2 missed our pass mark (0.5 eV and 15%). For 3 that burn two precursors' ligands, the mean absolute error was 5.53 eV (8.9% of the mean size) in rev-vdW-DF2, 4.46 (7.1%) in r²SCAN+rVV10, 5.67 (9.1%) in optB88-vdW and 4.88 (7.8%) in RPBE. So rev-vdW-DF2 missed our pass mark (the same).", "Against 15 barriers of small molecules on Ru, Rh, Ir and NiAl, derived from measurements (three are those of functionals that match molecular beams, one of them RPBE), the mean absolute error was 0.41 eV (46% of the mean size) in rev-vdW-DF2, 0.50 (55%) in r²SCAN+rVV10, 0.35 (39%) in optB88-vdW and 0.16 (18%) in RPBE. On average rev-vdW-DF2 put the 7 from the gas 0.56 eV (77%) too low, the 5 splittings on the surface 0.29 eV (31%) too low and the 3 recombinations 0.28 eV (22%) too high. In rev-vdW-DF2, 29 differences between them of over 0.2 eV (0.87 on average) were 58% off, and 86% had the right sign. So rev-vdW-DF2 missed our pass mark (0.2 eV and 25%, with differences under 50% off and 85% right in sign). RPBE met it. Trends between faces are barely tested. No measured case had a halogen, a precursor or a large ligand, or was on Mo or a silicide.", "Against 9 binding energies of H, O and small molecules on Ru, Rh and Ir, derived from measurements, the mean absolute error was 0.33 eV (29% of the mean size) in rev-vdW-DF2, 0.49 (43%) in r²SCAN+rVV10, 0.33 (29%) in optB88-vdW and 0.29 (25%) in RPBE. In rev-vdW-DF2, all of them were too strong. RPBE's error is mostly that of NH₃ and two alkanes, which it binds too weakly or not at all. In rev-vdW-DF2, 7 differences between them of over 0.2 eV (0.61 on average) were 25% off, and 100% had the right sign. So rev-vdW-DF2 missed our pass mark (0.2 eV and 25%, with differences under 50% off and 85% right in sign). Trends between faces are barely tested. No measured case had a halogen, a precursor or a large ligand, or was on Mo or a compound."], "this_network": {"fragments": 66, "steps": {"with a saddle": 89, "with no saddle on their lowest proposed path": 1, "dropped, since a fragment of theirs falls apart by itself": 1}, "layers": 14}, "how_steps_are_given": "Each functional's list is the reaction energy and the barrier (electronic, in eV), and log10 of the rate constant per second at 200, 300 and 400 °C. All are for the bare face, and count from reactants that lie apart, so crowding changes them. A rate is the constant times each reactant's coverage, and a landing's is for one site at its dose's pressure. The bonds and the prefactor are rev-vdW-DF2's, and the prefactor goes with the electronic barrier at 300 °C. The lists of fastest steps rank only scissions, chosen transfers and desorption, and not additions or most other reverse steps, which may be faster.", "cycle": {"simulation": "rev-vdW-DF2's at 550 °C", "outcome": "self-limited growth, with solid C favoured", "its last cycle's balance for each Ni atom, to two figures, without traces but with side reactions, which an endless supply of gas can make huge": "NiCp2(g) + 220 SiH2Cl2(g) → 0.028 NiSi2(s) + 0.96 NiSi(s) + 0.049 CpH(g) + 220 SiCl2(g) + 4.9 C2H2(g) + 220 H2(g) + 2 HCl(g)", "route": "One closed route along that cycle's net flows, for one unit of NiSi. Others run beside it, so its net reaction needn't be the balance.", "net": {"reaction": "NiCp2(g) + 3 SiH2Cl2(g) → NiSi(s) + 2 SiCl2(g) + 5 C2H2(g) + 2 H2(g) + 2 HCl(g)", "electronic energy, and free energy at 200, 300 and 400 °C with each gas at 1 bar, in eV": {"rev-vdW-DF2": [12.77, 7.09, 6.03, 4.97], "r²SCAN+rVV10": [14.5, 8.82, 7.76, 6.7], "optB88-vdW": [12.68, 7.0, 5.94, 4.88], "RPBE": [11.9, 6.22, 5.16, 4.1]}, "agreement": "The functionals agree on the sign at 300 °C, where they differ by up to 2.60 eV, or 42% of its mean size.", "by_other_methods": {"about": "Enthalpy at 298 K, partly from measurement. The gases and the solid's free atoms are in each method, in Gaussians, with rev-vdW-DF2's vibrations. The atoms condense by their elements' measured enthalpies of sublimation (CRC Handbook, 2000), and a compound forms from its elements in rev-vdW-DF2. It has no spin–orbit coupling, whose lowering of a heavy atom would put deposition further downhill. No rate or simulation uses it. Against the tabulated enthalpies of 12 reductions of gaseous halides and oxides by H₂, the mean absolute error was 0.46 eV (20% of the mean size) in ωB97M-V, 0.55 (23%) in ωB97M(2) and 0.35 (15%) in CCSD(T). So ωB97M-V missed our pass mark (0.5 eV and 15%). On the 26 reactions by which the slabs' methods were checked, the mean absolute error was 0.72 eV (21% of the mean size) in ωB97M-V, 0.85 (25%) in ωB97M(2) and 0.32 (9.4%) in CCSD(T). On the 3 that burn ligands, the mean absolute error was 1.68 eV (2.7% of the mean size) in ωB97M-V, 1.68 (2.7%) in ωB97M(2) and 0.32 (2.1%) in CCSD(T) (on the 1 that gave a value). No scored case had Rh or Ir. The double hybrid ωB97M(2) can break down on Ni and Co complexes: it gives 4.0 eV for Ni(CO)4 → Ni + 4 CO, over twice CCSD(T)'s 1.9. No scored case had Co.", "enthalpy_at_25_°C_eV": {"CCSD(T)": 12.36, "ωB97M-V": 12.09, "ωB97M(2)": 12.95}}}, "doses": [{"dose": "NiCp2", "sum": "NiCp2(g) + Si* → NiSi(s) + 2 cyclo[CCCHCHCH]* + 2 H2(g)", "steps": [{"step": "NiCp2(g) → NiCp2*", "rev-vdW-DF2": [-1.91, 0.0, 3.8, 3.7, 3.7], "r²SCAN+rVV10": [-1.77, 0.0, 3.8, 3.7, 3.7], "optB88-vdW": [-1.91, 0.0, 3.8, 3.7, 3.7], "RPBE": [-0.67, 0.0, 3.8, 3.3, 2.6]}, {"step": "NiCp2* → Ni(cyclo[CCHCHCHCH])(Cp)* + H*", "rev-vdW-DF2": [-1.8, 0.97, 4.0, 5.6, 6.7], "r²SCAN+rVV10": [-1.97, 0.92, 4.6, 6.1, 7.1], "optB88-vdW": [-1.86, 0.99, 3.8, 5.4, 6.6], "RPBE": [-1.19, 1.13, 2.3, 4.2, 5.5], "bonds_at_the_saddle": "C–H 1.59 Å", "log10_prefactor": 14.1}, {"step": "Ni(cyclo[CCHCHCHCH])(Cp)* → Ni(Cp)* + cyclo[CCHCHCHCH]*", "rev-vdW-DF2": [-0.51, 0.06, 11.9, 12.0, 12.1], "r²SCAN+rVV10": [-0.65, 0.07, 11.8, 11.9, 12.0], "optB88-vdW": [-0.42, 0.02, 12.3, 12.4, 12.4], "RPBE": [-0.65, 0.0, 12.7, 12.6, 12.6], "bonds_at_the_saddle": "Ni–C 2.81 Å", "log10_prefactor": 12.5}, {"step": "Ni(Cp)* → Ni* + (Cp)*", "rev-vdW-DF2": [-0.29, 1.06, 1.6, 3.6, 4.9], "r²SCAN+rVV10": [-0.38, 1.1, 1.3, 3.3, 4.7], "optB88-vdW": [-0.23, 1.04, 1.9, 3.8, 5.2], "RPBE": [-0.02, 1.24, -0.3, 2.0, 3.6], "bonds_at_the_saddle": "Ni–C 2.95 Å", "log10_prefactor": 12.9}, {"step": "(Cp)* → cyclo[CCHCHCHCH]* + H*", "rev-vdW-DF2": [0.35, 1.64, -2.6, 0.2, 2.2], "r²SCAN+rVV10": [0.31, 1.68, -3.1, -0.1, 1.9], "optB88-vdW": [0.28, 1.65, -2.8, 0.1, 2.1], "RPBE": [0.14, 1.78, -4.1, -1.0, 1.1], "bonds_at_the_saddle": "C–H 1.87 Å", "log10_prefactor": 14.6}, {"step": "cyclo[CCHCHCHCH]* → cyclo[CCCHCHCH]* + H*", "times": "2", "rev-vdW-DF2": [-0.51, 0.87, 5.7, 7.0, 7.9], "r²SCAN+rVV10": [-0.6, 0.93, 5.0, 6.5, 7.5], "optB88-vdW": [-0.53, 0.92, 5.1, 6.6, 7.6], "RPBE": [-0.54, 0.88, 5.5, 6.8, 7.8], "bonds_at_the_saddle": "C–H 1.49 Å", "log10_prefactor": 14.6}, {"step": "2 H* → H2*", "times": "2", "rev-vdW-DF2": [1.15, 1.33, -0.4, 2.0, 3.7], "r²SCAN+rVV10": [1.43, 1.52, -2.3, 0.4, 2.3], "optB88-vdW": [1.15, 1.39, -1.0, 1.5, 3.2], "RPBE": [1.08, 1.35, -0.6, 1.8, 3.5], "bonds_at_the_saddle": "H–H 0.88 Å", "log10_prefactor": 13.7}, {"step": "H2* → H2(g)", "times": "2", "rev-vdW-DF2": [0.07, 0.07, 10.9, 10.9, 10.8], "r²SCAN+rVV10": [0.06, 0.06, 11.0, 11.0, 10.9], "optB88-vdW": [0.08, 0.08, 10.7, 10.7, 10.7], "RPBE": [-0.02, 0.0, 11.8, 11.6, 11.4], "log10_prefactor": 11.5}, {"step": "Ni* → Ni(s)", "reaction_energy_eV": {"rev-vdW-DF2": 0.51, "r²SCAN+rVV10": 0.51, "optB88-vdW": 0.49, "RPBE": 0.59}}, {"step": "Ni(s) + Si* → NiSi(s)", "reaction_energy_eV": {"rev-vdW-DF2": -0.52, "r²SCAN+rVV10": -0.36, "optB88-vdW": -0.51, "RPBE": -0.45}}]}, {"dose": "SiH2Cl2", "sum": "2 cyclo[CCCHCHCH]* + 3 SiH2Cl2(g) → 2 SiCl2(g) + 5 C2H2(g) + 2 HCl(g) + Si*", "steps": [{"step": "cyclo[CCCHCHCH]* → CHCHCHCC*", "times": "2", "rev-vdW-DF2": [0.7, 2.16, -9.4, -5.5, -2.7], "r²SCAN+rVV10": [0.67, 2.22, -10.1, -6.0, -3.2], "optB88-vdW": [0.69, 2.11, -8.9, -5.1, -2.4], "RPBE": [0.99, 2.29, -10.8, -6.7, -3.7], "bonds_at_the_saddle": "C–C 2.09 Å", "log10_prefactor": 13.5}, {"step": "CHCHCHCC* → CHCHCH* + C2*", "times": "2", "rev-vdW-DF2": [-0.01, 1.52, -3.0, -0.2, 1.7], "r²SCAN+rVV10": [-0.2, 1.47, -2.4, 0.2, 2.1], "optB88-vdW": [-0.03, 1.54, -3.2, -0.4, 1.6], "RPBE": [-0.01, 1.61, -3.9, -1.0, 1.1], "bonds_at_the_saddle": "C–C 2.18 Å", "log10_prefactor": 13.2}, {"step": "SiH2Cl2(g) → SiH2Cl2*", "times": "3", "rev-vdW-DF2": [-0.4, 0.0, 4.9, 4.9, 4.8], "r²SCAN+rVV10": [-0.42, 0.0, 4.9, 4.9, 4.8], "optB88-vdW": [-0.49, 0.0, 4.9, 4.9, 4.8], "RPBE": [0.21, 0.21, -0.5, 0.1, 0.6]}, {"step": "SiH2Cl2* → SiHCl2* + H*", "times": "3", "rev-vdW-DF2": [-1.27, 0.18, 9.8, 10.1, 10.3], "r²SCAN+rVV10": [-1.47, 0.16, 10.0, 10.3, 10.5], "optB88-vdW": [-1.24, 0.27, 8.9, 9.4, 9.7], "RPBE": [-1.21, 0.28, 8.8, 9.3, 9.6], "bonds_at_the_saddle": "Si–H 1.56 Å", "log10_prefactor": 11.7}, {"step": "SiHCl2* → SiHCl* + Cl*", "rev-vdW-DF2": [-0.56, 0.27, 9.9, 10.4, 10.8], "r²SCAN+rVV10": [-0.65, 0.27, 10.0, 10.4, 10.8], "optB88-vdW": [-0.51, 0.35, 9.2, 9.8, 10.2], "RPBE": [-0.53, 0.44, 8.2, 9.0, 9.6], "bonds_at_the_saddle": "Si–Cl 2.90 Å", "log10_prefactor": 12.8}, {"step": "SiHCl2* → SiCl2* + H*", "times": "2", "rev-vdW-DF2": [-0.55, 0.32, 9.9, 10.4, 10.7], "r²SCAN+rVV10": [-0.65, 0.34, 9.7, 10.3, 10.6], "optB88-vdW": [-0.5, 0.44, 8.7, 9.4, 9.9], "RPBE": [-0.51, 0.48, 8.3, 9.0, 9.6], "bonds_at_the_saddle": "Si–H 1.90 Å", "log10_prefactor": 13.2}, {"step": "CHCHCH* → C2H2* + CH*", "times": "2", "rev-vdW-DF2": [0.18, 1.6, -3.5, -0.6, 1.4], "r²SCAN+rVV10": [0.06, 1.6, -3.4, -0.6, 1.4], "optB88-vdW": [0.27, 1.67, -4.2, -1.2, 0.9], "RPBE": [0.25, 1.78, -5.3, -2.2, 0.1], "bonds_at_the_saddle": "C–C 2.24 Å", "log10_prefactor": 13.5}, {"step": "SiCl2* → SiCl2(g)", "times": "2", "rev-vdW-DF2": [2.4, 2.4, -7.6, -3.3, -0.4], "r²SCAN+rVV10": [2.8, 2.8, -11.8, -6.9, -3.4], "optB88-vdW": [2.39, 2.39, -7.5, -3.3, -0.3], "RPBE": [1.79, 1.79, -1.1, 2.0, 4.2], "log10_prefactor": 17.7}, {"step": "SiHCl* → SiCl* + H*", "rev-vdW-DF2": [-0.83, 0.28, 9.7, 10.2, 10.5], "r²SCAN+rVV10": [-1.05, 0.26, 9.9, 10.3, 10.7], "optB88-vdW": [-0.73, 0.32, 9.2, 9.8, 10.2], "RPBE": [-0.76, 0.37, 8.7, 9.4, 9.8], "bonds_at_the_saddle": "Si–H 1.50 Å", "log10_prefactor": 12.6}, {"step": "SiCl* + H* → HCl* + Si*", "rev-vdW-DF2": [1.51, 1.69, -4.2, -1.2, 0.9], "r²SCAN+rVV10": [1.72, 1.91, -6.5, -3.1, -0.7], "optB88-vdW": [1.55, 1.77, -5.1, -1.9, 0.3], "RPBE": [1.5, 1.76, -4.9, -1.8, 0.4], "bonds_at_the_saddle": "Si–Cl 2.73 Å, Cl–H 1.48 Å", "log10_prefactor": 13.7}, {"step": "C2* + H* → CHC*", "times": "2", "rev-vdW-DF2": [0.03, 1.0, 3.3, 5.1, 6.3], "r²SCAN+rVV10": [0.16, 1.08, 2.5, 4.4, 5.8], "optB88-vdW": [0.06, 1.07, 2.5, 4.5, 5.8], "RPBE": [-0.04, 1.09, 2.3, 4.3, 5.7], "bonds_at_the_saddle": "C–H 1.85 Å", "log10_prefactor": 13.9}, {"step": "CHC* + H* → C2H2*", "times": "2", "rev-vdW-DF2": [-0.7, 1.15, 1.6, 3.6, 5.1], "r²SCAN+rVV10": [-0.73, 1.25, 0.6, 2.8, 4.4], "optB88-vdW": [-0.7, 1.21, 1.0, 3.2, 4.7], "RPBE": [-0.82, 1.25, 0.6, 2.8, 4.3], "bonds_at_the_saddle": "C–H 1.88 Å", "log10_prefactor": 13.8}, {"step": "2 CH* → C2H2*", "rev-vdW-DF2": [-0.19, 1.48, -3.1, -0.3, 1.6], "r²SCAN+rVV10": [-0.15, 1.59, -4.2, -1.2, 0.9], "optB88-vdW": [-0.2, 1.5, -3.3, -0.5, 1.5], "RPBE": [-0.3, 1.45, -2.7, 0.0, 1.9], "bonds_at_the_saddle": "C–C 2.11 Å", "log10_prefactor": 12.7}, {"step": "C2H2* → C2H2(g)", "times": "5", "rev-vdW-DF2": [2.81, 2.81, -11.8, -6.8, -3.2], "r²SCAN+rVV10": [3.17, 3.17, -15.7, -9.9, -5.9], "optB88-vdW": [2.72, 2.72, -10.8, -5.9, -2.5], "RPBE": [2.24, 2.24, -5.7, -1.7, 1.1], "log10_prefactor": 18.0}, {"step": "Cl* + H* → HCl*", "rev-vdW-DF2": [1.89, 1.94, -7.1, -3.6, -1.1], "r²SCAN+rVV10": [2.16, 2.17, -9.5, -5.6, -2.8], "optB88-vdW": [1.92, 2.02, -7.9, -4.3, -1.7], "RPBE": [1.82, 1.96, -7.3, -3.7, -1.2], "bonds_at_the_saddle": "Cl–H 1.40 Å", "log10_prefactor": 13.5}, {"step": "HCl* → HCl(g)", "times": "2", "rev-vdW-DF2": [0.28, 0.28, 11.5, 11.9, 12.1], "r²SCAN+rVV10": [0.29, 0.29, 11.3, 11.7, 12.0], "optB88-vdW": [0.31, 0.31, 11.2, 11.6, 11.9], "RPBE": [-0.04, 0.0, 13.0, 13.1, 13.1], "log10_prefactor": 14.3}]}]}, "competing_reactions": {"fastest_steps_of_each_reactant_and_ligand": {"NiCp2*": [{"step": "NiCp2* → Ni(cyclo[CCHCHCHCH])(Cp)* + H*", "values": "as above"}, {"step": "NiCp2* → NiCp2(g)", "rev-vdW-DF2": [1.91, 1.91, -0.8, 2.6, 5.0], "r²SCAN+rVV10": [1.77, 1.77, 0.7, 3.8, 6.0], "optB88-vdW": [1.91, 1.91, -0.8, 2.6, 5.0], "RPBE": [0.67, 0.67, 12.4, 13.1, 13.1], "log10_prefactor": 19.4}, {"step": "NiCp2* → Ni(Cp)* + (Cp)*", "rev-vdW-DF2": [-2.66, 1.35, -0.8, 1.7, 3.4], "r²SCAN+rVV10": [-2.93, 1.48, -2.2, 0.5, 2.4], "optB88-vdW": [-2.57, 1.35, -0.7, 1.7, 3.4], "RPBE": [-1.98, 1.57, -3.1, -0.3, 1.7], "bonds_at_the_saddle": "Ni–C 2.01 Å", "log10_prefactor": 13.5}], "SiH2Cl2*": [{"step": "SiH2Cl2* → SiH2Cl2(g)", "rev-vdW-DF2": [0.4, 0.4, 12.0, 12.5, 12.9], "r²SCAN+rVV10": [0.42, 0.42, 11.8, 12.3, 12.7], "optB88-vdW": [0.49, 0.49, 11.0, 11.7, 12.2], "RPBE": [-0.21, 0.0, 13.0, 13.1, 13.1], "log10_prefactor": 16.0}, {"step": "SiH2Cl2* → SiHCl2* + H*", "values": "as above"}, {"step": "SiH2Cl2* → SiH2Cl* + Cl*", "note": "In DFT further bonds parted beyond its top.", "rev-vdW-DF2": [-1.33, 0.32, 8.8, 9.3, 9.7], "r²SCAN+rVV10": [-1.51, 0.27, 9.3, 9.8, 10.1], "optB88-vdW": [-1.31, 0.41, 7.9, 8.6, 9.1], "RPBE": [-1.21, 0.51, 6.8, 7.7, 8.3], "bonds_at_the_saddle": "Si–Cl 2.07 Å", "log10_prefactor": 12.2}], "(Cp)*": [{"step": "(Cp)* → cyclo[CCHCHCHCH]* + H*", "values": "as above"}, {"step": "(Cp)* → CHCHCHCHCH*", "rev-vdW-DF2": [0.45, 1.62, -3.4, -0.5, 1.6], "r²SCAN+rVV10": [0.36, 1.63, -3.6, -0.6, 1.5], "optB88-vdW": [0.39, 1.65, -3.7, -0.7, 1.4], "RPBE": [0.47, 1.68, -4.0, -1.0, 1.1], "bonds_at_the_saddle": "C–C 2.28 Å", "log10_prefactor": 13.8}]}, "the_precursor_alone": {"about": "One dose and purge of the precursor on the clean face at 400 °C, in rev-vdW-DF2's simulation.", "gases_given_off_less_taken_up_per_nm2": {"NiCp2(g)": -2.2, "H2(g)": 1.7, "CpH(g)": 1.7, "C2H2(g)": 0.086}, "left_on_each_nm2": {"cyclo[CCCHCHCH]*": 2.6, "Si*": 2.6, "Ni*": 1.4, "CHCHCH*": 0.075}, "one_of_its_routes": "NiCp2(g) → Ni* + CpH(g) + cyclo[CCCHCHCH]* + 1/2 H2(g)", "steps": [{"step": "NiCp2(g) → NiCp2*", "values": "as above"}, {"step": "NiCp2* → Ni(cyclo[CCHCHCHCH])(Cp)* + H*", "values": "as above"}, {"step": "Ni(cyclo[CCHCHCHCH])(Cp)* → Ni(Cp)* + cyclo[CCHCHCHCH]*", "values": "as above"}, {"step": "Ni(Cp)* → Ni* + (Cp)*", "values": "as above"}, {"step": "cyclo[CCHCHCHCH]* → cyclo[CCCHCHCH]* + H*", "values": "as above"}, {"step": "(Cp)* + H* → CpH*", "rev-vdW-DF2": [0.35, 1.22, 0.4, 2.6, 4.1], "r²SCAN+rVV10": [0.45, 1.38, -1.3, 1.2, 3.0], "optB88-vdW": [0.37, 1.24, 0.2, 2.4, 4.0], "RPBE": [0.32, 1.19, 0.7, 2.9, 4.4], "bonds_at_the_saddle": "C–H 1.46 Å", "log10_prefactor": 13.3}, {"step": "CpH* → CpH(g)", "rev-vdW-DF2": [1.98, 1.98, -1.5, 2.1, 4.6], "r²SCAN+rVV10": [2.3, 2.3, -4.9, -0.7, 2.2], "optB88-vdW": [1.89, 1.89, -0.5, 2.9, 5.2], "RPBE": [0.78, 0.78, 11.3, 12.7, 13.1], "log10_prefactor": 19.5}, {"step": "2 H* → H2*", "times": "1/2", "values": "as above"}, {"step": "H2* → H2(g)", "times": "1/2", "values": "as above"}]}, "by_thermodynamics": {"about": "Each reactant's most favourable overall reaction by itself or with the film, whatever its rate, among the calculated solids and this network's gases, by rev-vdW-DF2's free energy at 300 °C.", "NiCp2": {"reaction": "21 NiSi(s) + NiCp2(g) → 11 Ni2Si(s) + 10 SiC(s) + 5 H2(g)", "electronic energy, and free energy at 200, 300 and 400 °C with each gas at 1 bar, in eV": {"rev-vdW-DF2": [-5.18, -7.86, -8.22, -8.56], "r²SCAN+rVV10": [-6.18, -8.87, -9.23, -9.57], "optB88-vdW": [-5.91, -8.59, -8.95, -9.29], "RPBE": [-2.12, -4.8, -5.16, -5.5]}, "agreement": "The functionals agree on the sign at 300 °C, where they differ by up to 4.07 eV, or 52% of its mean size."}, "SiH2Cl2": {"reaction": "1/2 NiSi(s) + SiH2Cl2(g) → 1/2 NiSi2(s) + 1/2 SiCl4(g) + H2(g)", "electronic energy, and free energy at 200, 300 and 400 °C with each gas at 1 bar, in eV": {"rev-vdW-DF2": [-0.1, -0.29, -0.32, -0.35], "r²SCAN+rVV10": [-0.14, -0.33, -0.36, -0.39], "optB88-vdW": [-0.02, -0.21, -0.24, -0.28], "RPBE": [0.04, -0.15, -0.18, -0.21]}, "agreement": "The functionals agree on the sign at 300 °C, where they differ by up to 0.18 eV, or 65% of its mean size."}}, "decomposition_in_the_gas": {"method": "Single points in Gaussian bases in our DFT code, on PBE0-D3(BJ) structures, for the single steps that a search with the learned potential OrbMol-v2 found likeliest. Saddles have transition-state theory's rates, and bonds that break without one a ceiling, from rejoining at every collision. The rates are for 10 Pa of the vapour in 100 Pa of N2, and are forward ones alone, so less is lost where the products rejoin. Surfaces, chains and routes of several steps aren't counted, and can be far faster. Against 5 measured rates of silanes' and aluminium alkyls' eliminations at high pressure, the rates were off by a mean factor of 18.1 in ωB97M-V, 19.8 in PBE0-D3(BJ) and 86.0 in r²SCAN-D4. As free-energy barriers, in ωB97M-V, 8 differences between them of over 0.2 eV (0.68 on average) were 29% off, and 100% had the right sign. So ωB97M-V missed our pass mark (tenfold, with differences under 50% off and 85% right in sign). No transition metal's rate was checked, nor the slowing at low pressure. These rates aren't in the simulation.", "NiCp2": {"fastest_at_400_°C": "NiCp2 → NiCp + Cp", "doubts": ["Some of these results are doubtful; see the notes after them."], "log10 of a ceiling on the calculated channels' forward rate per second at 200, 300 and 400 °C": {"ωB97M-V": [-16.3, -10.0, -5.5], "PBE0-D3(BJ)": [-17.3, -10.8, -6.2], "r²SCAN-D4": [-20.6, -13.5, -8.5], "ωB97M(2)": [-19.8, -12.8, -7.9], "CCSD(T)": [-20.6, -13.5, -8.5]}, "notes_on_the_results": {"doubts": ["ωB97M-V's energy of NiCp2 → NiCp + Cp is 38 kJ/mol below CCSD(T)'s 390 (both electronic), so the main value is unsure."]}}, "SiH2Cl2": {"fastest_at_400_°C": "SiH2Cl2 → SiHCl + HCl", "log10 of the calculated channels' forward rate per second at 200, 300 and 400 °C": {"ωB97M-V": [-18.9, -13.3, -9.4], "PBE0-D3(BJ)": [-17.4, -12.1, -8.4], "r²SCAN-D4": [-18.2, -12.7, -8.9], "ωB97M(2)": [-19.7, -14.0, -10.0], "CCSD(T)": [-19.3, -13.6, -9.7]}}}}, "simulated_growth": {"about": "Simulated every 25 °C. Growth is the metal's atoms a nm² in the last cycle, and counts from 0.15. It's unlimited, as in chemical vapour deposition, if it's over 30 or if a dose of the precursor by itself still deposits over a quarter as much after 200 to 1,900 s of it, on the shared steps, which lack any traps or routes that this cycle's add. That deposit may then still be changing, by tenfold or more. What one reactant deposits otherwise is named at about that share, and etching is a net loss of the metal. Such rates assume an endless supply of gas. Self-limited growth needn't be saturated, since the cycle may clear the residues that stop a reactant by itself. A window is where growth is self-limited, the metal's share of the deposit is within 9 at.% of the film's, the precursor doesn't go on depositing with its residues, and no foreign solid is named. One is named only if it's favoured at the end of every dose (in unlimited growth, of the precursor's), among the elements and the incomplete set of compounds, nearly all binary, that were calculated. The face also has to hold over one atom a nm² of each of its foreign elements, even if only in whole ligands, so a solid may be favoured within a window too. Of several, the one that gains most for each of its atoms is named, though another may be more stable. All four functionals put every checked deposition from a halide, a carbonyl or RuO4 too far uphill, by about half of its enthalpy's mean size, so a lack of growth, or etching, may be false even where they agree.", "doubt": "The precursor's carbon has no sink in the model's main runs, so any that stays shuts the face, and limits the growth by assumption. A lack of deposition by the precursor alone, or a window's upper end, is therefore no sign that it's stable. In the other limit, if its carbon can also become graphite with no barrier, which may be too easy, the precursor alone first goes on depositing at 525 °C in rev-vdW-DF2. Only bare C atoms and chains become graphite, so any other fragments can jam the face, and delay that by over 100 K. ", "rev-vdW-DF2": {"outcomes": {"50 to 100 °C": "no growth of NiSi", "125 °C": "no growth of NiSi, with solid SiC favoured", "150 to 525 °C": "no growth of NiSi, with solid C favoured", "550 to 650 °C": "self-limited growth, with solid C favoured"}, "°C": [100, 150, 200, 250, 300, 350, 400], "Ni in a cycle": [0, 0, 0, 0, 0, 0, 0], "Si in a cycle": [0, 0, 0, 0, 0.0055, 0, 0.033], "Ni from the precursor alone, with no sink for its carbon": [0, 0, 0, 0, 0, 0, 0], "Ni from the precursor alone, if its residues can form solids, and its carbon graphite, with no barrier": [0, 0, 0, 0, 0, 0, 0], "still_changing_in_the_last_cycle": "325 and 375 °C", "C left in broken ligands by its first dose": [7.5, 24, 26, 24, 18, 14, 13], "at_400_°C_where_the_cycles_give_no_growth": {"left_on_each_nm2": {"cyclo[CCCHCHCH]*": 2.6, "Si*": 2.6}, "most_limiting_step": "CHCHCH* → C2H2* + CH*, in the dose and purge of SiH2Cl2. Its barrier on the bare face is 1.60 eV. Made ten times faster both ways, it raises the growth a few cycles later from 0.00077 to 0.0013, the most of 23 tried that pile up no residue. Over the last 20 of 200 more cycles the mean growth is 0.0014 with that haste, and 0.00077 without."}}, "r²SCAN+rVV10": {"outcomes": {"50 to 125 °C": "no growth of NiSi", "150 to 200 °C": "no growth of NiSi, with solid SiC favoured", "225 to 550 °C": "no growth of NiSi, with solid C favoured", "575 to 650 °C": "self-limited growth, off the film's composition, with solid C favoured"}, "°C": [100, 150, 200, 250, 300, 350, 400], "Ni in a cycle": [0, 0, 0, 0, 0, 0, 0], "Si in a cycle": [0, 0.0079, 0, 0, 0, 0, 0.027], "Ni from the precursor alone, with no sink for its carbon": [0.013, 0, 0, 0, 0, 0, 0], "Ni from the precursor alone, if its residues can form solids, and its carbon graphite, with no barrier": [0.013, 0, 0, 0, 0, 0, 0], "still_changing_in_the_last_cycle": "75, 150 to 175 and 450 °C", "C left in broken ligands by its first dose": [6.9, 17, 24, 21, 17, 13, 13], "at_400_°C_where_the_cycles_give_no_growth": {"left_on_each_nm2": {"Cl*": 3.3, "cyclo[CCCHCHCH]*": 2.6, "SiCl*": 0.51, "Si*": 0.39}, "most_limiting_step": "None was confirmed. Making SiH2Cl2* → SiHCl2* + H* ten times faster both ways raises the growth a few cycles later from 0.0018 to 0.0029, the most of 30 tried that pile up no residue, but that gain fades. Over the last 20 of 200 more cycles the mean growth is 0.0026 with that haste, and 0.0021 without. No other step was followed so long."}}, "optB88-vdW": {"outcomes": {"50 to 100 °C": "no growth of NiSi", "125 to 150 °C": "no growth of NiSi, with solid SiC favoured", "175 to 500 °C": "no growth of NiSi, with solid C favoured", "525 to 650 °C": "self-limited growth, with solid C favoured"}, "°C": [100, 150, 200, 250, 300, 350, 400], "Ni in a cycle": [0, 0.0074, 0, 0, 0, 0, 0], "Si in a cycle": [0.0058, 0.0091, 0, 0, 0, 0, 0], "Ni from the precursor alone, with no sink for its carbon": [0, 0, 0, 0, 0, 0, 0], "Ni from the precursor alone, if its residues can form solids, and its carbon graphite, with no barrier": [0, 0, 0, 0, 0, 0, 0], "still_changing_in_the_last_cycle": "50, 150 to 175 and 450 °C", "C left in broken ligands by its first dose": [8.6, 26, 26, 24, 19, 14, 13], "at_400_°C_where_the_cycles_give_no_growth": {"left_on_each_nm2": {"cyclo[CCCHCHCH]*": 2.6, "Si*": 2.2, "Cl*": 0.55, "Ni*": 0.14}, "most_limiting_step": "None was confirmed. Making SiH2Cl2* → SiHCl2* + H* ten times faster both ways raises the growth a few cycles later from 0.0033 to 0.014, the most of 20 tried that pile up no residue, but that gain fades. Over the last 20 of 200 more cycles the mean growth is 0.0013 with that haste, and 0.00082 without. No other step was followed so long."}}, "RPBE": {"outcomes": {"50 to 650 °C": "no growth of NiSi"}, "°C": [100, 150, 200, 250, 300, 350, 400], "Ni in a cycle": [0, 0, 0, 0, 0, 0, 0], "Si in a cycle": [0, 0, 0, 0, 0, 0, 0], "Ni from the precursor alone, with no sink for its carbon": [0, 0, 0, 0, 0, 0, 0], "Ni from the precursor alone, if its residues can form solids, and its carbon graphite, with no barrier": [0, 0, 0, 0, 0, 0, 0], "C left in broken ligands by its first dose": [0, 0, 0, 0, 0, 0, 0], "at_400_°C_where_the_cycles_give_no_growth": {"left_on_each_nm2": {"Si*": 2.6, "Ni*": 2.1}, "most_limiting_step": "NiCp2* → Ni(cyclo[CCHCHCHCH])(Cp)* + H*, in the dose and purge of NiCp2. Its barrier on the bare face is 1.13 eV. Made ten times faster both ways, it raises the growth a few cycles later from 9.5e-05 to 0.00093, the most of 19 tried that pile up no residue. Over the last 20 of 200 more cycles the mean growth is 0.00028 with that haste, and 9.2e-05 without."}}, "rev-vdW-DF2, if every adsorbate crowds every other": {"50 to 125 °C": "no growth of NiSi", "150 °C": "no growth of NiSi, with solid SiC favoured", "175 to 525 °C": "no growth of NiSi, with solid C favoured", "550 to 575 °C": "self-limited growth, off the film's composition, with solid C favoured", "600 °C": "self-limited growth, off the film's composition", "625 °C": "self-limited growth", "650 °C": "self-limited growth; the precursor by itself deposits more if its residues can form Ni3C (which is unstable to its elements at 300 °C, and so stands for an impure film)"}, "rev-vdW-DF2, if a metal atom can join or leave the film with one halogen, as at a kink": {"50 to 100 °C": "no growth of NiSi", "125 °C": "no growth of NiSi, with solid SiC favoured", "150 to 525 °C": "no growth of NiSi, with solid C favoured", "550 to 650 °C": "self-limited growth, with solid C favoured"}}, "one_simulated_cycle": {"about": "Cycle 26 of rev-vdW-DF2's simulation at 550 °C, on each nm². Only the largest amounts are given.", "doses": [{"dose": "NiCp2", "gases_given_off_less_taken_up": {"H2(g)": 0.32, "NiCp2(g)": -0.22, "C2H2(g)": 0.083, "CpH(g)": 0.011}, "left_after_its_purge": {"Si*": 2.6, "cyclo[CCCHCHCH]*": 1.8, "C2*": 1.4, "Ni*": 0.14, "C*": 0.13}, "change_in_solids": {"NiSi(s)": 0.18, "NiSi2(s)": -0.11, "Ni3Si2(s)": 0.021}}, {"dose": "SiH2Cl2", "gases_given_off_less_taken_up": {"SiH2Cl2(g)": -48, "SiCl2(g)": 48, "H2(g)": 47, "C2H2(g)": 0.99, "HCl(g)": 0.45}, "left_after_its_purge": {"Si*": 2.6, "C2*": 1.5, "cyclo[CCCHCHCH]*": 1.3, "C*": 0.3, "Ni*": 0.062}, "change_in_solids": {"NiSi2(s)": 0.12, "NiSi(s)": 0.033, "Ni3Si2(s)": -0.02}}]}, "simulated_window_up_to_400_°C": {"rev-vdW-DF2": "none", "r²SCAN+rVV10": "none", "optB88-vdW": "none", "RPBE": "none", "agreement": "No functional has one.", "rev-vdW-DF2, if every adsorbate crowds every other": "none", "rev-vdW-DF2, if a metal atom can join or leave the film with one halogen, as at a kink": "none"}}